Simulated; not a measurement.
{"material": "amorphous Ti₀.₈Ga₀.₂O₁.₆₃N₀.₁₈ on 4H-SiC", "family": "amorphous insulators on GaN and silicon carbide", "design": {"channel": "4H-SiC", "host": "Ti", "guest": "Ga", "share": 0.2, "nitrogen": 0.1}, "what": "one cell of amorphous Ti₀.₈Ga₀.₂O₁.₆₃N₀.₁₈", "formula": "Ga8Ti32N8O64", "method": "Quenched from the melt with the learned potential PET-MAD, which also gave the vibrations, and relaxed with its cell in r²SCAN (our DFT code). The gap with vibrations is from one snapshot, so its difference from the gap at rest is noisy. A gap is at Γ. It passes over one filled level for every 20 anions, and up to as many empty ones that are spread over fewer than ten atoms. The number of empty levels that are passed over is 0 in r²SCAN, 2 in HSE06, and in dielectric-dependent PBE0 0 at rest and 0 in the snapshot. So those four gaps may not all end on the same level. With no empty level passed over in each, and the same filled ones, the gaps would be 2.85, 3.90, 4.22 and 4.00 eV. Our DFT code is version 0.2.0, and VASP is version 6.6.1, in our patched build r10. PET-MAD gives forces in two ways, as the gradient of its energy and by a quicker direct prediction, which needn't agree with it. This cell was quenched with the gradient, and the glasses in the method's own check against measurements with the direct forces. The optical permittivity is from r²SCAN in VASP.", "check_against_measurements": {"summary": "Barriers for holes were compared with 18 photoemission values from three groups, mostly of simple oxides on GaN. A change of insulator within one group's values was 0.63 eV off, against 1.03 eV for predicting no change, but among the metal oxides alone it was hardly better than predicting no change. Barriers for electrons failed the same check (1.6 eV off, no better than no change), and oxynitrides, the interface's own dipole and the other properties are unchecked.", "properties": {"barrier for holes": {"bar": "missed, with an error in a change of 0.63 eV, where 0.5 was allowed and predicting no change gives 1.03", "least_change_taken_as_resolved": "0.65 eV"}}, "failed": {"barrier for electrons": "an error in a change of 1.63 eV, against a bar of 0.50 and 1.60 for predicting no change"}}, "known_limit": "Against 12 measured cases on GaN and SiC, ten of this method's conduction edges were within about 0.8 eV, as often high as low. MgO's was about 3 eV too low, and that of an oxide of Al and Ti 1.5 eV too high. So a change in the barrier for electrons between insulators was no better than predicting none.", "caveats": ["By our own rule, a cell is partly crystallised if its cations' strongest Bragg peak is over half a perfect crystal's. Glassy ones have 0.15 to 0.4 of it, and some lie between.", "The hybrid's gaps of these glasses can miss those of real films by about 2 eV either way. Silica's is 9.9 eV against a measured 8.9 (Afanas'ev and Stesmans, 2000), and MgO's barriers on GaN are 2.3 eV for holes and 0.1 for electrons, against a measured 1.2 and 2.8 (Supardan and colleagues, 2019)."], "quench_ps": 14.7, "partly_crystallised": false, "density_g_cm3": 3.65, "optical_permittivity_zz": 5.01, "gap_ev": {"r2scan": 2.852, "hse06": 4.262, "dielectric_dependent_pbe0": 4.218, "dielectric_dependent_pbe0_with_vibrations": 3.998}, "cations": {"Ga": {"anions_around": 4.5, "median_bond_angstrom": 1.893}, "Ti": {"anions_around": 5.281, "median_bond_angstrom": 1.926}}, "largest_force_left_ev_angstrom": 0.031, "structure_from_learned_potential": {"lattice_angstrom": [[11.384, 0.0, 0.0], [0.0, 11.384, 0.0], [0.0, 0.0, 11.384]], "sites_fractional": [["Ti", 0.8663, 0.6718, 0.131], ["Ga", 0.8562, 0.865, 0.7157], ["O", 0.67, 0.1352, 0.2385], ["Ti", 0.2636, 0.9108, 0.6128], ["N", 0.435, 0.8473, 0.6222], ["O", 0.0418, 0.5298, 0.6202], ["Ti", 0.5919, 0.7003, 0.976], ["Ti", 0.6395, 0.5278, 0.7956], ["Ti", 0.9438, 0.0457, 0.9049], ["O", 0.1396, 0.6289, 0.1734], ["Ti", 0.9293, 0.4146, 0.0478], ["O", 0.2907, 0.1999, 0.1564], ["O", 0.4954, 0.5284, 0.2253], ["O", 0.8381, 0.4456, 0.2007], ["O", 0.3213, 0.0697, 0.6474], ["O", 0.9876, 0.9432, 0.7873], ["O", 0.9556, 0.38, 0.8919], ["O", 0.309, 0.5715, 0.5622], ["O", 0.5831, 0.9902, 0.4393], ["Ti", 0.8407, 0.3146, 0.8052], ["O", 0.9148, 0.4152, 0.4446], ["O", 0.1261, 0.6802, 0.4234], ["O", 0.321, 0.8886, 0.4332], ["Ti", 0.3672, 0.1814, 0.5445], ["O", 0.6243, 0.3538, 0.1601], ["Ti", 0.0691, 0.7392, 0.2885], ["N", 0.8273, 0.3218, 0.6282], ["O", 0.4935, 0.7439, 0.1135], ["O", 0.857, 0.0097, 0.1765], ["O", 0.1334, 0.9581, 0.5412], ["O", 0.2745, 0.1773, 0.8623], ["Ti", 0.6057, 0.1695, 0.3848], ["Ti", 0.5691, 0.6633, 0.2323], ["Ti", 0.3487, 0.0376, 0.8311], ["O", 0.468, 0.3221, 0.9653], ["O", 0.2956, 0.5927, 0.019], ["Ti", 0.5645, 0.4241, 0.3315], ["Ti", 0.1604, 0.6258, 0.5676], ["O", 0.7185, 0.671, 0.8658], ["Ga", 0.9894, 0.9687, 0.4759], ["Ga", 0.7065, 0.9682, 0.5538], ["Ti", 0.6297, 0.6338, 0.5074], ["O", 0.3992, 0.0598, 0.9973], ["O", 0.066, 0.3979, 0.1207], ["O", 0.3226, 0.845, 0.0086], ["O", 0.0424, 0.0261, 0.0286], ["Ga", 0.6573, 0.046, 0.836], ["O", 0.6124, 0.9318, 0.0924], ["N", 0.1769, 0.8496, 0.2068], ["Ti", 0.776, 0.2928, 0.2164], ["Ga", 0.0548, 0.1897, 0.3418], ["O", 0.7033, 0.6828, 0.12], ["O", 0.7099, 0.3848, 0.8936], ["O", 0.8178, 0.2663, 0.064], ["Ga", 0.8776, 0.6228, 0.8575], ["Ti", 0.2043, 0.4822, 0.124], ["O", 0.9892, 0.878, 0.3414], ["Ti", 0.4423, 0.9221, 0.0787], ["Ti", 0.8901, 0.4855, 0.5992], ["N", 0.5384, 0.5537, 0.9287], ["Ti", 0.8514, 0.2541, 0.4684], ["O", 0.6305, 0.146, 0.9908], ["O", 0.9565, 0.8023, 0.1243], ["O", 0.2964, 0.4286, 0.2364], ["N", 0.6985, 0.9242, 0.7209], ["O", 0.4779, 0.2819, 0.339], ["O", 0.8638, 0.9104, 0.556], ["O", 0.6957, 0.191, 0.7641], ["O", 0.7912, 0.5915, 0.5253], ["O", 0.9212, 0.1751, 0.8222], ["Ti", 0.7163, 0.0435, 0.1002], ["Ti", 0.334, 0.2273, 0.0004], ["N", 0.5715, 0.6212, 0.6681], ["O", 0.2402, 0.9197, 0.7826], ["O", 0.6445, 0.7944, 0.5407], ["O", 0.2623, 0.3784, 0.9973], ["O", 0.1636, 0.2978, 0.3634], ["Ti", 0.2124, 0.7406, 0.0572], ["O", 0.1705, 0.7579, 0.6579], ["Ti", 0.3832, 0.4806, 0.9293], ["Ga", 0.0997, 0.8177, 0.7959], ["O", 0.5224, 0.4896, 0.4767], ["Ti", 0.6265, 0.3041, 0.0075], ["N", 0.9154, 0.5779, 0.0085], ["Ti", 0.6562, 0.2636, 0.6327], ["O", 0.4998, 0.0402, 0.7961], ["O", 0.7908, 0.0049, 0.9421], ["O", 0.5295, 0.1894, 0.5506], ["O", 0.8207, 0.507, 0.7517], ["Ti", 0.4187, 0.4726, 0.6195], ["O", 0.9206, 0.6456, 0.2852], ["O", 0.3942, 0.9666, 0.2217], ["Ti", 0.2547, 0.9632, 0.2994], ["O", 0.6804, 0.5652, 0.3386], ["O", 0.1116, 0.0581, 0.2705], ["O", 0.9057, 0.2356, 0.2979], ["N", 0.6982, 0.3116, 0.3896], ["Ti", 0.5636, 0.796, 0.7083], ["O", 0.3631, 0.4837, 0.7767], ["O", 0.3458, 0.3356, 0.5797], ["Ga", 0.8389, 0.5227, 0.3497], ["O", 0.5282, 0.8035, 0.8708], ["O", 0.3193, 0.1303, 0.4018], ["Ti", 0.0061, 0.9568, 0.1724], ["O", 0.5819, 0.3934, 0.6904], ["O", 0.1151, 0.7497, 0.938], ["O", 0.9747, 0.1346, 0.4776], ["Ti", 0.3039, 0.2746, 0.293], ["O", 0.9408, 0.7328, 0.7592], ["O", 0.7365, 0.1327, 0.5106], ["Ti", 0.4826, 0.8608, 0.4656], ["O", 0.5209, 0.7236, 0.3781]]}, "structure_after_r2scan": {"lattice_angstrom": [[11.351, 0.041, -0.097], [0.041, 11.45, -0.034], [-0.097, -0.034, 11.292]], "sites_fractional": [["Ti", 0.8652, 0.6744, 0.1324], ["Ga", 0.8549, 0.8639, 0.7136], ["O", 0.6697, 0.1356, 0.2361], ["Ti", 0.2638, 0.9093, 0.6155], ["N", 0.4361, 0.8466, 0.6202], ["O", 0.0437, 0.5293, 0.623], ["Ti", 0.5911, 0.702, 0.9749], ["Ti", 0.6413, 0.5264, 0.7958], ["Ti", 0.9443, 0.0432, 0.9057], ["O", 0.143, 0.6319, 0.1742], ["Ti", 0.9296, 0.4155, 0.049], ["O", 0.2857, 0.202, 0.1564], ["O", 0.4939, 0.5281, 0.2186], ["O", 0.8395, 0.4437, 0.2023], ["O", 0.3191, 0.0678, 0.6491], ["O", 0.9867, 0.9423, 0.7863], ["O", 0.9574, 0.3814, 0.8931], ["O", 0.3099, 0.5707, 0.5578], ["O", 0.5823, 0.9878, 0.4367], ["Ti", 0.8427, 0.3117, 0.8064], ["O", 0.9128, 0.4131, 0.4468], ["O", 0.1252, 0.6836, 0.4268], ["O", 0.3189, 0.8908, 0.4349], ["Ti", 0.3665, 0.1795, 0.5477], ["O", 0.6244, 0.3541, 0.1584], ["Ti", 0.0697, 0.7398, 0.2889], ["N", 0.8297, 0.3209, 0.6303], ["O", 0.4915, 0.7459, 0.1118], ["O", 0.8587, 0.0122, 0.176], ["O", 0.1291, 0.9529, 0.549], ["O", 0.2696, 0.1774, 0.8631], ["Ti", 0.6049, 0.1704, 0.3822], ["Ti", 0.567, 0.6623, 0.2303], ["Ti", 0.3473, 0.0382, 0.8351], ["O", 0.466, 0.3225, 0.9612], ["O", 0.2979, 0.5941, 0.0195], ["Ti", 0.5621, 0.4233, 0.326], ["Ti", 0.1613, 0.6242, 0.5701], ["O", 0.7177, 0.6726, 0.8654], ["Ga", 0.9877, 0.9683, 0.4768], ["Ga", 0.7053, 0.9683, 0.5514], ["Ti", 0.6289, 0.6312, 0.5068], ["O", 0.3989, 0.0637, 0.001], ["O", 0.068, 0.4022, 0.1235], ["O", 0.3215, 0.8496, 0.0063], ["O", 0.0459, 0.0232, 0.0286], ["Ga", 0.6572, 0.0453, 0.832], ["O", 0.6131, 0.9315, 0.0886], ["N", 0.1791, 0.8494, 0.2075], ["Ti", 0.7775, 0.2928, 0.2151], ["Ga", 0.0547, 0.1882, 0.3446], ["O", 0.7018, 0.6855, 0.1209], ["O", 0.7112, 0.3845, 0.8926], ["O", 0.82, 0.2673, 0.0631], ["Ga", 0.8783, 0.6247, 0.8574], ["Ti", 0.2064, 0.4853, 0.1252], ["O", 0.991, 0.8788, 0.3408], ["Ti", 0.4432, 0.9239, 0.0799], ["Ti", 0.8914, 0.4847, 0.6007], ["N", 0.5402, 0.5542, 0.9288], ["Ti", 0.8518, 0.2518, 0.4714], ["O", 0.6313, 0.1483, 0.9909], ["O", 0.956, 0.8025, 0.1255], ["O", 0.2956, 0.4303, 0.2421], ["N", 0.6975, 0.9239, 0.7184], ["O", 0.4775, 0.2815, 0.3346], ["O", 0.8616, 0.9093, 0.5532], ["O", 0.6957, 0.1905, 0.7631], ["O", 0.7919, 0.5907, 0.525], ["O", 0.9236, 0.1746, 0.8268], ["Ti", 0.7162, 0.0442, 0.0992], ["Ti", 0.3313, 0.23, 0.0005], ["N", 0.571, 0.6191, 0.6666], ["O", 0.2393, 0.9208, 0.7854], ["O", 0.6428, 0.7906, 0.54], ["O", 0.2629, 0.3819, 0.9974], ["O", 0.1629, 0.2958, 0.3681], ["Ti", 0.2171, 0.7421, 0.0575], ["O", 0.1755, 0.7538, 0.6631], ["Ti", 0.3843, 0.4818, 0.928], ["Ga", 0.1003, 0.8176, 0.7964], ["O", 0.5216, 0.4894, 0.4725], ["Ti", 0.625, 0.3054, 0.0044], ["N", 0.9124, 0.5783, 0.0106], ["Ti", 0.6553, 0.2636, 0.6306], ["O", 0.4981, 0.0417, 0.7979], ["O", 0.7903, 0.0056, 0.9403], ["O", 0.5297, 0.1862, 0.5498], ["O", 0.8194, 0.5093, 0.7518], ["Ti", 0.4205, 0.4716, 0.6163], ["O", 0.9222, 0.6443, 0.2863], ["O", 0.3989, 0.9664, 0.2252], ["Ti", 0.256, 0.9636, 0.298], ["O", 0.6798, 0.564, 0.3361], ["O", 0.1122, 0.0578, 0.2719], ["O", 0.905, 0.234, 0.3002], ["N", 0.6969, 0.3103, 0.3908], ["Ti", 0.5648, 0.7934, 0.7073], ["O", 0.3634, 0.4844, 0.7743], ["O", 0.3475, 0.335, 0.5775], ["Ga", 0.8398, 0.5233, 0.3508], ["O", 0.5264, 0.8047, 0.869], ["O", 0.3214, 0.1312, 0.4027], ["Ti", 0.0072, 0.9564, 0.1728], ["O", 0.582, 0.3939, 0.6881], ["O", 0.1143, 0.75, 0.9398], ["O", 0.9759, 0.1328, 0.4802], ["Ti", 0.3013, 0.2762, 0.2948], ["O", 0.9407, 0.7327, 0.758], ["O", 0.7372, 0.1324, 0.5101], ["Ti", 0.4815, 0.8597, 0.4617], ["O", 0.5168, 0.7213, 0.3756]]}, "run_times": ["r²SCAN and HSE06 on the channel's crystal in our DFT code (8 atoms): 8 s on 16 vCPUs (Intel Xeon).", "melt and quench of the insulator on the channel with PET-MAD, 10 runs (278 atoms): 1,010 to 2,592 s each on 16 vCPUs (AMD EPYC).", "r²SCAN relaxation of the stack in our DFT code, 10 runs (374 atoms): 169 to 728 s each on 16 vCPUs (Intel Xeon).", "melt, quench and vibrations of the glass with PET-MAD, on its energy's gradient, 6 runs (112 atoms): 4,351 to 4,649 s each on 4 vCPUs (AMD EPYC).", "r²SCAN relaxation of the glass in our DFT code, 6 runs (112 atoms): 147 to 460 s each on 16 vCPUs (AMD EPYC, Intel Xeon).", "levels of the glass in our DFT code, once with HSE06 and twice with dielectric-dependent PBE0, 6 runs (112 atoms): 397 to 775 s each on 16 vCPUs (AMD EPYC, Intel Xeon).", "r²SCAN bands of the glass on 2×2×2 k-points in our DFT code (112 atoms): 45 s on 16 vCPUs (Intel Xeon)."]}